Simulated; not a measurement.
{"formula": "Co2Zn3Si", "space_group": "Fd-3m", "property": "magnetocrystalline anisotropy and orbital moments", "method": {"name": "r²SCAN with spin–orbit coupling, by second variation with a local stand-in for r²SCAN's exchange–correlation kernel in the spins' response", "program": "dft", "known_error": "We haven't tested its orbital moments against measurements."}, "notes": ["Orbital moments are means over a site's atoms, within atomic spheres, in second variation, and positive where parallel to the atom's spin.", "The finest k-mesh has 125 points, with 163 empty bands and a smearing of 0.1 eV.", "The remaining notes are on the crystal's structure and ground state.", "r²SCAN puts the magnetic metals Cr, Fe and Co too low in energy beside many of their compounds, so one that has been made can seem unstable, most of all where that element is among its competing phases.", "r²SCAN can give a metal moments that are too large, or that the real one lacks, and can choose the wrong order."], "structure": {"origin_choice": 2, "cell": {"a": 10.553}, "sites": [["Co", "32e", 0.2099, 0.2099, 0.2099], ["Zn", "48f", 0.437, 0.125, 0.125], ["Si", "16c", 0, 0, 0]], "relaxed_in": "r²SCAN", "starting_structure": "a guess, made by putting other elements into another crystal's structure, and relaxing or resizing it with learned potentials"}, "values": {"anisotropy_constant_MJ_per_m3": null, "orbital_moments_μB": {"spins along a": {"Co": 0.02}}}, "ground_state": {"method": "r²SCAN", "program": "dft", "energy_above_hull_meV_per_atom": 8, "magnetic_order": "antiferromagnetic"}, "notes_on_the_results": {"notes": ["In the calculated order, spins are parallel out to 2.53 Å, and opposed in all of the Co–Co pairs at 3.83 Å and in all at 4.59 Å. The real crystal's pattern can be another.", "Spin–orbit coupling is added to the collinear state by second variation. In r²SCAN the spin moments within atomic spheres are Co ±0.63 μB.", "The crystal and its order are cubic, so to second order in the coupling no direction is favoured. The fourth-order constant that is left isn't calculated. In a metal it is usually some hundredths of a MJ/m³, but can be much more where an atom has a large orbital moment."]}, "run_times": {"this_property": ["r²SCAN single point with force-theorem magnetic anisotropy (24 atoms, 5×5×5 k-mesh, spin-polarised): 3.5 min on 16 vCPUs (AMD EPYC)."]}}